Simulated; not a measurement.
{"formula": "MgZn7O8", "space_group": "P3m1", "property": "band gap under pressure", "method": {"name": "r²SCAN, from cells of slightly less and more volume with the shape and atoms relaxed, at 0 K", "program": "dft", "known_error": "In our tests of r²SCAN on nine mostly stiff crystals without moments, the gap's dE/d ln V was on average 1.0 eV from the measured one and its dE/dP 7 meV per GPa, though a soft crystal's error per GPa can be many times that."}, "notes": ["The remaining notes are on the crystal's structure and ground state.", "The gap of an oxide of Zn, Cd, In or tetravalent Sn in r²SCAN is often half the real one."], "values": {"gap_slope_with_pressure_meV_per_GPa": 12.6, "gap_slope_with_log_volume_eV": -1.85, "least_direct_gap_slope_with_log_volume_eV": null, "hydrostatic_bulk_modulus_GPa": 147}, "structure": {"cell": {"a": 6.479, "c": 5.198}, "sites": [["Mg", "1a", 0, 0, 0], ["Zn", "1b", "1/3", "2/3", 0.4987], ["Zn", "3d", 0.5007, 0.4993, 0.9979], ["Zn", "3d", 0.8332, 0.1668, 0.5005], ["O", "1a", 0, 0, 0.3794], ["O", "1b", "1/3", "2/3", 0.8801], ["O", "3d", 0.5001, 0.4999, 0.3797], ["O", "3d", 0.8342, 0.1658, 0.881]], "relaxed_in": "r²SCAN", "starting_structure": "a calculated one from the Materials Project"}, "ground_state": {"method": "r²SCAN", "program": "dft", "energy_above_hull_meV_per_atom": 12, "band_gap_eV": 1.54, "magnetic_order": "none"}, "notes_on_the_results": {"notes": ["With 2% less and more volume (steps of 0.02 in ln V), and the shape and atoms relaxed, the pressure changes by +3.06 and −2.81 GPa, which is a bulk modulus of 147 GPa. Each 1% of volume changes a by 0.33% and c by 0.35%.", "The r²SCAN gap changes by +37 meV when squeezed and by −37 meV when stretched, so dE/d ln V is −1.85 eV and dE/dP is 12.6 meV per GPa.", "The least direct gap is given no slope, since the cell folds the bands of a smaller one."]}, "run_times": {"this_property": ["r²SCAN relaxation in a fixed cell, 5 runs (16 atoms, 243 k-points): from 10 s (1 step) to 38 s (5 steps) on 16 vCPUs, summing to 2.1 min.", "r²SCAN single point with band energies, 3 runs (16 atoms, 60 k-points, bands at 50 k-points): 14 to 18 s each on 4 vCPUs (AMD EPYC), summing to 47 s.", "Together these used 37 vCPU-minutes."]}}